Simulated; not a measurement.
{"formula": "Hg2In2ZrCl6", "space_group": "C2/m", "property": "spin–orbit splittings at the band edges", "method": {"name": "r²SCAN with spin–orbit coupling", "program": "dft", "known_error": "In our tests on 11 semiconductors with no atom heavier than tellurium, r²SCAN's split-off energies were typically 5% under the measured ones (in Carrier and Wei, arXiv:cond-mat/0403409), while its gaps are usually too narrow, and its spin splittings have had only one test against measurement (Sakano et al., arXiv:1205.3005)."}, "notes": ["The bands, and so the gap, were made self-consistent with spin–orbit coupling, with no atom moved.", "The crystal has an inversion, which with time reversal keeps every level twofold, so no band's spins are split.", "The remaining notes are on the crystal's structure and ground state.", "The gap of a halide in r²SCAN+rVV10 is typically 25 to 35% too narrow, by our tests."], "values": {"r²SCAN_gap_without_the_coupling_eV": 1.24, "r²SCAN_gap_with_the_coupling_eV": 1.18, "valence_top_at": "Γ", "conduction_bottom_at": "Γ", "valence_spin_splitting_meV": 0, "valence_spin_splitting_coefficient_α_eV_Å": 0, "conduction_spin_splitting_meV": 0, "conduction_spin_splitting_coefficient_α_eV_Å": 0}, "structure": {"cell": {"a": 6.536, "b": 15.617, "c": 6.69, "beta": 110.62}, "sites": [["Hg", "4g", 0, 0.3068, 0], ["In", "4h", 0, 0.3326, 0.5], ["Zr", "2c", 0, 0, 0.5], ["Cl", "4i", 0.4008, 0, 0.7033], ["Cl", "8j", 0.0487, 0.1126, 0.2639]], "relaxed_in": "r²SCAN+rVV10", "starting_structure": "a calculated one from the Alexandria database"}, "ground_state": {"method": "r²SCAN+rVV10", "program": "dft", "energy_above_hull_meV_per_atom": 69, "magnetic_order": "none"}, "notes_on_the_results": {"notes": ["Without the coupling, neither edge is a threefold level that lies clear of the other bands, so no split-off energy is given."]}, "run_times": {"this_property": ["r²SCAN single point, 2 runs (11 atoms): 14 s (36 k-points) and 18 s (120 k-points) on 4 vCPUs (Intel Xeon).", "r²SCAN single point with band energies (11 atoms, 36 k-points, bands at 64 k-points): 11 s on 16 vCPUs (Intel Xeon).", "r²SCAN single point with band energies (11 atoms, 36 k-points, bands at 5 k-points): 12 s on 4 vCPUs (Intel Xeon).", "r²SCAN+SOC single point with band energies (11 atoms, 36 k-points, with a search for the band edges over many further k-points): 24 s on 16 vCPUs (Intel Xeon).", "Together these used 12 vCPU-minutes."]}}